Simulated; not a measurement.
{"formula": "Ba3Zn4Si2", "space_group": "C2/m", "property": "plasma frequency and Fermi velocity", "method": {"name": "r²SCAN", "program": "The DFT code and BoltzTraP2 26.3.1", "known_error": "In our tests on 28 metals, its plasma frequencies missed the measured ones by 13% in the median and were mostly too high, most of all in the magnets Fe and FeSn, at 1.7 and 2.6 times the measured."}, "notes": ["BoltzTraP2 interpolated the bands from 636 irreducible k-points. The sums over the Fermi surface are at 300 K, without spin–orbit coupling. The plasma frequency is Drude's, unscreened. All electrons are taken to have one mean free path λ, which isn't calculated. Correlations that make electrons heavier are left out.", "These are the figures of the magnetic order that is given, and can change much with that order."], "caution": "The crystal's structure or ground state is in some doubt; see the notes after the results.", "values": {"plasma_frequency_eV": 2.67, "rms_fermi_velocity_1e5_m_per_s": 3.9, "resistivity_times_mean_free_path_1e-16_ohm_m2": 31.2, "lowest_plasma_frequency_eV": 1.44, "highest_plasma_frequency_eV": 3.36, "resistivity_times_mean_free_path_along_best_axis_1e-16_ohm_m2": 22.8, "resistivity_times_mean_free_path_along_worst_axis_1e-16_ohm_m2": 69.0, "spin_polarisation_of_current_percent": -4}, "structure": {"cell": {"a": 12.464, "b": 4.342, "c": 9.163, "beta": 96}, "sites": [["Ba", "2a", 0, 0, 0], ["Ba", "4i", 0.3377, 0, 0.3395], ["Zn", "4i", 0.0595, 0, 0.3818], ["Zn", "4i", 0.2791, 0, 0.9341], ["Si", "4i", 0.3867, 0, 0.7201]], "relaxed_in": "r²SCAN", "starting_structure": "a calculated one from the Alexandria database"}, "ground_state": {"method": "r²SCAN", "program": "dft", "energy_above_hull_meV_per_atom": 30, "magnetic_order": "ferromagnetic", "kind_of_order_is_decided_in_this_method": false}, "notes_on_the_results": {"notes": ["The plasma frequency is 3.36 eV at 18° from [10−1], 2.84 along b and 1.44 along [101], with a root mean square of 2.67.", "The resistivity times λ is 22.8 × 10⁻¹⁶ Ω m² at 18° from [10−1], 26.5 along b and 69.0 along [101], with a harmonic mean of 31.2.", "The mean plasma frequency is 1.85 eV for the majority spin and 1.93 eV for the minority spin, which add in squares. In these sums the two spins have 0.24 and 0.26 states per eV and atom, with root-mean-square velocities of 3.89 and 3.91 × 10⁵ m/s. With one relaxation time, the current's spin polarisation is 4%, in favour of the minority spin.", "The remaining notes are on the crystal's structure and ground state.", "The magnetic order is undecided, since the lowest states are too close to rank with confidence. DFT often gives a metal weak moments that the real one lacks, so this one's may not be real."]}, "run_times": {"this_property": ["r²SCAN single point with band energies, 5 runs (9 atoms, 384 k-points, spin-polarised): from 28 s (bands at 224 k-points) to 66 s (bands at 320 k-points) on 16 vCPUs, summing to 3.6 min.", "BoltzTraP2, band interpolation and Boltzmann transport, 3 runs (9 atoms): from 4 s (12 bands, 104 irreducible k-points) to 8 s (12 bands, 636 irreducible k-points) on 4 vCPUs (AMD EPYC), summing to 17 s.", "Together these used 60 vCPU-minutes."]}}